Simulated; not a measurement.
{"material": "Pm-3m FeNi₃(100) on Pnma TiSi(210)", "family": "joints between two conductors", "design": {"substrate": "TiSi", "film": "FeNi3", "fit": 1}, "method": "One abrupt interface between two stoichiometric slabs in vacuum, at 0 K, with the film strained to the substrate. Indices are on the axes of each space group's standard setting. Each crystal was relaxed beforehand in r²SCAN+rVV10 in VASP. The learned potential PET-MAD ranked its faces and endings, and with D3 chose the arrangement, and but for magnetic metals and some other magnets set the film's thinning and inner displacements and each slab's far face, which DFT holds as they are. r²SCAN+rVV10 in our DFT code (PAW, 480 eV, dipole correction) relaxed up to 6 Å on each side of the interface, and the same atoms of each slab alone, for up to three pairs of endings. The values are those of the pair with the highest work of separation less the cost of its two cuts, which is the potential's less what the bare slabs gain in DFT.", "check_against_measurements": {"summary": "The works were compared with published values for 30 pairs. The 6 pairs of solid elements, whose values rest on estimated surface energies, were 0.27 J/m² off (root mean square), but the 24 of a metal on a carbide, nitride or boride, mostly measured as liquid drops and then raised by 28% (the median by which the solid metals' calculated surface energies exceed their liquids' measured surface tensions), were 1.3 J/m² too high on average, and their differences hardly beat predicting none (1.15 against 1.26 J/m²). The work functions of 41 faces, nearly all of elements, were 0.31 eV off, and 0.11 eV too low on average. Works between other compounds, and the distance, are unchecked. About a fifth of the library was added after this comparison: most of its magnets, ordered alloys and semimetals, every crystal of over 24 atoms, and those with Pr, Nd or a noble gas.", "properties": {"work of separation": {"bar": "missed, with an error in a change of 1.18 J/m², against a bar of 0.45 and 1.44 for predicting no change", "least_change_taken_as_resolved": "1.45 J/m²"}, "contact potential": {"bar": "missed, with an error in a change of 0.41 eV, against a bar of 0.30 and 0.82 for predicting no change", "least_change_taken_as_resolved": "0.45 eV"}}}, "warnings": ["Nothing tests how far the two crystals would react in time, or whether this interface could be grown. Other faces, endings or oxygen contents can give very different values."], "substrate": {"formula": "TiSi", "space_group": "Pnma", "lattice_lengths_A": [6.5, 3.627, 4.988], "face": "(210)", "cells_in_the_ending": 1, "outer_planes_before_relaxing": "Ti₂Si₂, Ti₂Si₂ at 0.7 Å, Ti₂Si₂ at 2.5 Å", "on_the_relaxed_bare_face": "each element's outermost atom lies at a depth of 0.0 Å for Si and 0.4 Å for Ti", "bare_work_function_eV": 4.48}, "film": {"formula": "FeNi3", "space_group": "Pm-3m", "lattice_lengths_A": [3.505, 3.505, 3.505], "face": "(100)", "cells_in_the_ending": 1, "outer_planes_before_relaxing": "Ni₂, FeNi at 1.8 Å", "on_the_relaxed_bare_face": "each element's outermost atom lies at a depth of 0.0 Å for Ni and 1.7 Å for Fe", "note": "The lattice lengths are the unstrained crystal's, and the bare levels the strained film's.", "bare_work_function_eV": 4.83}, "fit": "4 cells of FeNi₃(100) on 1 of TiSi(210), with [011] along [001], in 48.6 Å² and 104 atoms; the film is strained by +0.6% and −1.7% in the plane and +0.6% along its normal", "values": {"work_of_separation_J_per_m2": 4.41, "shortest_distance_across_A": 2.2, "contact_potential_eV": 0.34}, "standard_errors": {}, "definitions": {"work_of_separation_J_per_m2": "The energy to part the interface into two relaxed slabs, with the film still strained.", "shortest_distance_across_A": "The shortest distance between an atom of the substrate and one of the film.", "contact_potential_eV": "The film's work function less the substrate's, on the bare faces that join."}, "search": ["the learned potential PET-MAD, with D3's dispersion, relaxed 32 placings of 2 pairs of endings, and has a work of separation of 4.87 J/m² for this one", "TiSi ends, before relaxing and in one cell of its face, in Ti₂Si₂, Ti₂Si₂ at 0.7 Å, Ti₂Si₂ at 2.5 Å", "FeNi₃ ends, before relaxing and in one cell of its face, in Ni₂, FeNi at 1.8 Å", "the potential has no spin, and was given Cr in place of Fe", "in the search, ferromagnetic FeNi₃ kept its bulk's structure throughout"], "other_endings": ["in the same DFT with FeNi₃ ending in FeNi, Ni₂ at 1.8 Å, which ranks 0.64 J/m² behind: contact potential +0.39 eV and work of separation 3.77 J/m², with a bare work function of 4.87 eV for FeNi₃ and Ni–Si nearest across (its joined cell's furthest atom, of Si, moved 0.88 Å)"], "bonding": "shortest distance across 2.20 Å (Ni–Si, the film's atom first); contacts within 1.17 times their covalent radii and 0.7 Å of both atoms' shortest: Ni–Si 24.7 per nm² at 2.20–2.70 Å, Ni–Ti 24.7 per nm² at 2.44–2.90 Å", "structure": {"cell_A": [[4.988, 0.0, 0.0], [0.0, 9.74, 0.0], [0.0, 0.0, 38.4]], "symbols": "Si Si Ti Ti Ti Ti Si Si Si Si Ti Ti Ti Ti Si Si Si Si Ti Ti Ti Ti Si Si Si Si Ti Ti Ti Ti Si Si Si Si Ti Ti Ti Ti Si Si Fe Ni Ni Ni Fe Ni Ni Ni Fe Ni Ni Ni Fe Ni Ni Ni Fe Ni Ni Ni Fe Ni Ni Ni Fe Ni Ni Ni Fe Ni Ni Ni Fe Ni Ni Ni Fe Ni Ni Ni Fe Ni Ni Ni Fe Ni Ni Ni Fe Ni Ni Ni Fe Ni Ni Ni Fe Ni Ni Ni Fe Ni Ni Ni", "substrate_atoms": 40, "positions_from_the_learned_potential_A": [[1.76, 6.54, 6.95], [0.74, 1.67, 6.95], [0.61, 8.9, 7.39], [1.88, 4.03, 7.39], [4.34, 6.01, 7.81], [3.14, 1.14, 7.81], [3.16, 8.3, 7.66], [4.32, 3.43, 7.66], [1.83, 9.21, 9.53], [0.66, 4.34, 9.53], [0.65, 1.78, 9.62], [1.84, 6.65, 9.62], [4.37, 8.62, 10.13], [3.11, 3.75, 10.13], [3.24, 1.2, 10.31], [4.24, 6.07, 10.31], [1.77, 2.12, 11.92], [0.72, 6.99, 11.92], [0.64, 4.42, 12.07], [1.85, 9.29, 12.07], [4.35, 1.55, 12.56], [3.13, 6.42, 12.56], [3.21, 3.85, 12.7], [4.27, 8.72, 12.7], [1.73, 4.76, 14.34], [0.77, 9.63, 14.34], [0.59, 7.08, 14.51], [1.91, 2.21, 14.5], [4.31, 4.21, 15.01], [3.18, 9.08, 15.01], [3.08, 6.52, 15.08], [4.41, 1.65, 15.08], [1.72, 7.38, 17.08], [0.78, 2.51, 17.08], [0.9, 9.74, 16.88], [1.6, 4.87, 16.88], [4.22, 6.93, 17.19], [3.26, 2.06, 17.19], [3.51, 9.34, 17.54], [3.99, 4.47, 17.54], [3.75, 9.43, 31.45], [1.26, 9.43, 31.45], [0.01, 8.21, 29.69], [0.01, 0.91, 29.69], [3.75, 9.43, 27.92], [1.26, 9.43, 27.92], [0.01, 8.21, 26.16], [0.01, 0.91, 26.16], [3.75, 9.43, 24.4], [1.26, 9.43, 24.4], [0.01, 8.21, 22.64], [0.01, 0.91, 22.64], [3.75, 9.43, 20.87], [1.26, 9.43, 20.87], [0.01, 8.21, 19.11], [0.01, 0.91, 19.11], [3.75, 4.56, 31.45], [1.26, 4.56, 31.45], [0.01, 3.34, 29.69], [0.01, 5.78, 29.69], [3.75, 4.56, 27.92], [1.26, 4.56, 27.92], [0.01, 3.34, 26.16], [0.01, 5.78, 26.16], [3.75, 4.56, 24.4], [1.26, 4.56, 24.4], [0.01, 3.34, 22.64], [0.01, 5.78, 22.64], [3.75, 4.56, 20.87], [1.26, 4.56, 20.87], [0.01, 3.34, 19.11], [0.01, 5.78, 19.11], [1.26, 2.12, 31.45], [3.75, 2.12, 31.45], [2.5, 0.91, 29.69], [2.5, 3.34, 29.69], [1.26, 2.12, 27.92], [3.75, 2.12, 27.92], [2.5, 0.91, 26.16], [2.5, 3.34, 26.16], [1.26, 2.12, 24.4], [3.75, 2.12, 24.4], [2.5, 0.91, 22.64], [2.5, 3.34, 22.64], [1.26, 2.12, 20.87], [3.75, 2.12, 20.87], [2.5, 0.91, 19.11], [2.5, 3.34, 19.11], [1.26, 6.99, 31.45], [3.75, 6.99, 31.45], [2.5, 5.78, 29.69], [2.5, 8.21, 29.69], [1.26, 6.99, 27.92], [3.75, 6.99, 27.92], [2.5, 5.78, 26.16], [2.5, 8.21, 26.16], [1.26, 6.99, 24.4], [3.75, 6.99, 24.4], [2.5, 5.78, 22.64], [2.5, 8.21, 22.64], [1.26, 6.99, 20.87], [3.75, 6.99, 20.87], [2.5, 5.78, 19.11], [2.5, 8.21, 19.11]], "relaxed_positions_A": [[1.76, 6.54, 6.95], [0.74, 1.67, 6.95], [0.61, 8.9, 7.39], [1.88, 4.03, 7.39], [4.34, 6.01, 7.81], [3.14, 1.14, 7.81], [3.16, 8.3, 7.66], [4.32, 3.43, 7.66], [1.83, 9.21, 9.53], [0.66, 4.34, 9.53], [0.65, 1.78, 9.62], [1.84, 6.65, 9.62], [4.37, 8.62, 10.13], [3.11, 3.75, 10.13], [3.24, 1.2, 10.31], [4.24, 6.07, 10.31], [1.77, 2.12, 11.92], [0.72, 6.99, 11.92], [0.64, 4.42, 12.07], [1.85, 9.29, 12.07], [4.35, 1.55, 12.56], [3.13, 6.42, 12.56], [3.22, 3.85, 12.71], [4.27, 8.72, 12.71], [1.73, 4.78, 14.33], [0.77, 9.65, 14.33], [0.59, 7.11, 14.52], [1.9, 2.24, 14.52], [4.31, 4.24, 15.04], [3.18, 9.11, 15.04], [3.1, 6.54, 15.09], [4.39, 1.67, 15.09], [1.8, 7.43, 17.05], [0.7, 2.56, 17.04], [0.84, 9.77, 16.86], [1.66, 4.9, 16.86], [4.32, 6.93, 17.18], [3.17, 2.06, 17.18], [3.46, 9.33, 17.61], [4.03, 4.46, 17.61], [3.75, 9.43, 31.47], [1.25, 9.43, 31.47], [0.01, 8.22, 29.71], [0.01, 0.91, 29.71], [3.75, 9.43, 27.94], [1.25, 9.43, 27.94], [0.01, 8.22, 26.18], [0.01, 0.91, 26.18], [3.75, 9.43, 24.42], [1.25, 9.43, 24.42], [-0.0, 8.22, 22.67], [-0.01, 0.91, 22.66], [3.71, 9.44, 20.86], [1.2, 9.43, 20.92], [0.01, 8.24, 19.12], [-0.1, 0.93, 19.05], [3.75, 4.56, 31.47], [1.25, 4.56, 31.47], [0.01, 3.35, 29.71], [0.01, 5.78, 29.71], [3.75, 4.56, 27.94], [1.25, 4.56, 27.94], [0.01, 3.35, 26.18], [0.01, 5.78, 26.18], [3.75, 4.56, 24.42], [1.25, 4.56, 24.42], [0.01, 3.35, 22.65], [0.02, 5.78, 22.66], [3.78, 4.57, 20.86], [1.31, 4.56, 20.92], [0.09, 3.3, 19.17], [0.16, 5.78, 19.16], [1.25, 2.13, 31.47], [3.75, 2.13, 31.47], [2.5, 0.91, 29.71], [2.5, 3.35, 29.71], [1.25, 2.13, 27.94], [3.75, 2.13, 27.94], [2.5, 0.91, 26.18], [2.5, 3.35, 26.18], [1.25, 2.13, 24.42], [3.75, 2.13, 24.42], [2.49, 0.91, 22.66], [2.51, 3.35, 22.67], [1.24, 2.11, 20.92], [3.72, 2.13, 20.9], [2.35, 0.91, 19.17], [2.5, 3.37, 19.12], [1.25, 7.0, 31.47], [3.75, 7.0, 31.47], [2.5, 5.78, 29.71], [2.5, 8.22, 29.71], [1.25, 7.0, 27.94], [3.75, 7.0, 27.94], [2.5, 5.78, 26.18], [2.5, 8.22, 26.18], [1.25, 7.0, 24.42], [3.75, 7.0, 24.42], [2.52, 5.78, 22.66], [2.5, 8.22, 22.65], [1.27, 6.98, 20.92], [3.78, 7.0, 20.9], [2.61, 5.8, 19.05], [2.42, 8.17, 19.17]], "largest_force_eV_per_A": 0.039}, "run_times": ["structure search with the learned potential PET-MAD and D3 (104 atoms): 162 s on 16 vCPUs (AMD EPYC).", "r²SCAN+rVV10 relaxation of a slab in our DFT code, 5 runs (40 to 104 atoms): 51 to 905 s each on 16 vCPUs (AMD EPYC).", "r²SCAN+rVV10 single point of a slab in our DFT code, 2 runs (104 atoms): 267 to 290 s each on 60 vCPUs (AMD EPYC).", "r²SCAN+rVV10 single point of a slab in our DFT code, 3 runs (40 to 64 atoms): 20 to 224 s each on 16 vCPUs (AMD EPYC, Intel Xeon).", "r²SCAN+rVV10 single point of a slab in our DFT code, with no result as it stopped with an error, 4 runs: 382 to 560 s each on 16 vCPUs (AMD EPYC)."]}